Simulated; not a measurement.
{"series": "The resistivity of foreign atoms on the Al site 4j of Ni5Al3", "what_changes": "the foreign element", "about": "These values are gathered from the members' own records, and the series may have further members that aren't given here. A pair of members is compared in the methods that have both. The methods disagree on it if two put it in opposite orders, each by more than any stated margin, and it's otherwise too close to tell if one is within that margin. Signs are counted likewise. A percentage is null where the mean size is within the margin. Agreement between methods doesn't show that they're right.", "quantities": [{"quantity": "the added resistivity in the dilute limit, in µΩ·cm per at.%, as a mean over directions", "methods_and_checks": ["The cold residual resistivity of a lone relaxed defect, by plane-wave PAW DFT, with no spin–orbit coupling. This method passed its lab check on elemental metals. The main method differed from the measured residual resistivities of 67 solutes and vacancies, in 12 elemental metals, by 30% on average, where our limit for passing is 35%. The 6 vacancies were off by a factor of 1.6 on average (5 too high), and the 12 solutes in cobalt by a factor of 1.6 on average (11 too low). The worst was a magnetic solute, too low by a factor of 4.9 in r²SCAN, but within a quarter in three other functionals. The main method differed from 6 less certain values, among them Ru's only two, by a factor of 2.3 on average. We found no measurement for Rh, Ir or a compound."], "members": [{"member": "N begun on the Al site 4j, with a host atom displaced", "note": "A host atom has moved 2.28 Å from its site, so the name says only how the defect began, and the method is less reliable for it.", "r²SCAN": 50.0, "PBEsol": 47.2, "RPBE": 47.7, "LAK": 53.7}, {"member": "O bound to a vacancy on the Al site 4j", "note": "In r²SCAN it's only metastable, since the same atoms are 0.49 eV lower as a pair: O at a vacancy of Ni, near Ni on the Al site 4j.", "r²SCAN": 29.5, "PBEsol": 28.3, "RPBE": 28.8, "LAK": 31.1}, {"member": "Cl", "r²SCAN": 36.2, "PBEsol": 34.9, "RPBE": 34.7, "LAK": 37.3}], "agreement": {"margin": 0.1, "all methods": {"on_each_member's_sign": {"agree": 3, "disagree": 0}, "on_each_pair's_order": {"agree": 3, "disagree": 0}}, "PBEsol against r²SCAN": {"on_each_member's_sign": {"agree": 3, "disagree": 0}, "on_each_pair's_order": {"agree": 3, "disagree": 0}, "mean_difference": -1.77, "mean_absolute_difference_as_percent_of_the_mean_size": 4.6, "mean_absolute_difference_in_changes_between_members_as_percent_of_their_mean_size": 7.8}, "RPBE against r²SCAN": {"on_each_member's_sign": {"agree": 3, "disagree": 0}, "on_each_pair's_order": {"agree": 3, "disagree": 0}, "mean_difference": -1.5, "mean_absolute_difference_as_percent_of_the_mean_size": 3.9, "mean_absolute_difference_in_changes_between_members_as_percent_of_their_mean_size": 7.8}, "LAK against r²SCAN": {"on_each_member's_sign": {"agree": 3, "disagree": 0}, "on_each_pair's_order": {"agree": 3, "disagree": 0}, "mean_difference": 2.13, "mean_absolute_difference_as_percent_of_the_mean_size": 5.5, "mean_absolute_difference_in_changes_between_members_as_percent_of_their_mean_size": 12.7}}}]}